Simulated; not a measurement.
{"formula": "Ba4SiP4", "space_group": "P4_2/nmc", "property": "band gap under pressure", "method": {"name": "r²SCAN+rVV10, from cells of slightly less and more volume with the shape and atoms relaxed, at 0 K", "program": "dft", "known_error": "In our tests of r²SCAN on nine mostly stiff crystals without moments, the gap's dE/d ln V was on average 1.0 eV from the measured one and its dE/dP 7 meV per GPa, though a soft crystal's error per GPa can be many times that."}, "caution": "The crystal's structure or ground state is in some doubt; see the notes after the results.", "values": {"gap_slope_with_pressure_meV_per_GPa": -32.0, "gap_slope_with_log_volume_eV": 1.42, "least_direct_gap_slope_with_log_volume_eV": 1.03, "hydrostatic_bulk_modulus_GPa": 44.2}, "structure": {"origin_choice": 2, "cell": {"a": 9.114, "c": 6.65}, "sites": [["Ba", "8g", 0.25, 0.0203, 0.5718], ["Si", "2a", 0.75, 0.25, 0.75], ["P", "8g", 0.25, 0.538, 0.0604]], "relaxed_in": "r²SCAN+rVV10", "starting_structure": "a calculated one from the Alexandria database"}, "ground_state": {"method": "r²SCAN+rVV10", "program": "dft", "energy_above_hull_meV_per_atom": 32, "band_gap_eV": 0.57, "magnetic_order": "none"}, "notes_on_the_results": {"notes": ["With 2% less and more volume (steps of 0.02 in ln V), and the shape and atoms relaxed, the pressure changes by +0.93 and −0.84 GPa, which is a bulk modulus of 44.2 GPa. Each 1% of volume changes a by 0.33% and c by 0.33%.", "The r²SCAN+rVV10 gap changes by −28 meV when squeezed and by +28 meV when stretched, so dE/d ln V is 1.42 eV and dE/dP is −32.0 meV per GPa.", "The least direct gap changes by −20 meV when squeezed and by +21 meV when stretched, so its dE/d ln V is 1.03 eV and its dE/dP is −23.3 meV per GPa.", "The remaining notes are on the crystal's structure and ground state.", "The crystal lies 32 meV per atom above another structure of this formula, one from the Materials Project in space group P-43n.", "At its size, the gap in r²SCAN+rVV10 is typically 20 to 40% too narrow, by our tests, and can be under half the real one."]}, "run_times": {"this_property": ["r²SCAN+rVV10 relaxation in a fixed cell, 5 runs (18 atoms, 72 k-points): from 7 s (1 step) to 25 s (4 steps) on 16 vCPUs, summing to 75 s.", "r²SCAN+rVV10 single point with band energies, 3 runs (18 atoms, 54 k-points, bands at 32 k-points): 9 to 17 s each on 16 vCPUs, summing to 40 s.", "Together these used 31 vCPU-minutes."]}}